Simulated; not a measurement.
{"material": "amorphous SiO₂/largely crystalline HfO₂ with an oxide layer of 75% Rb and 25% Ga", "family": "dipole layers between amorphous silica and largely crystalline hafnia", "design": {"dopant": "Ga", "codopant": "Rb", "share": 75}, "added_cations_1e14_per_cm2": {"Ga": 1.81, "Rb": 5.44}, "method": "Learned potentials made this structure. NEP89 quenched the two films, and PET-MAD relaxed them, and then, with every mass set to 25 u, melted the middle of the stack at 5000 K, held it at 3200 K for 4.5 ps, cooled it to 1400 K in 9 ps and then to 100 K, and relaxed it. r²SCAN at 500 eV (PAW, Γ point, dipole correction) then relaxed it for up to 12 steps, towards 0.12 eV/Å. Atoms tagged 0 stayed where the potentials put them, and those tagged 2 moved as one body. The undoped stacks' and crystalline oxides' values were calculated beforehand in the DFT code, with the same PAW files. A threshold shift is the vacuum step of a blank, which is the same stack with a layer of HfO₂, less this stack's.", "check_against_measurements": "This method missed its check: for six elements, differences between mean shifts were 0.32 V off, where 0.25 was allowed and predicting no change gives 0.44. That supports a large change's direction, and not its size. The other quantities are unchecked. No measured shift was compared for Ga. No measured shift was compared for Rb.", "limits": "There is no silicon channel, gate metal or fixed charge, and the layer was put at the interface by hand. The potentials have no explicit long-range electrostatics. PET-MAD's energies favour large dipoles more than r²SCAN's do, so it probably exaggerates differences between layers. The slab's free faces can set its gap. The melt's height is fixed by an assumed volume for each oxide, which the added thickness mostly repeats.", "note": "This is one small glass. Its step scatters from glass to glass by 0.6 to 1.2 V, depending on the layer, so only the mean of many is a prediction. A state's shares are as the DFT code divides it among the atoms, and another division would give other shares.", "zero_of_the_shifts": "The blank only adds HfO₂ to HfO₂, which should shift nothing, yet its vacuum step lies 0.26 ± 0.05 V from that of the stack with no layer, for an unknown cause. So the zero of these shifts is unsure by about that much, and those from the blank were mostly more negative than the measured ones.", "threshold_shift_of_all_cells_V": {"mean": -1.394, "standard_error": 0.114, "cells": 125, "mean_from_the_stack_with_no_layer": -1.127}, "r2SCAN": {"vacuum_step_hafnia_less_silica_eV": -0.137, "slab_gap_eV": 3.561, "highest_filled_state_shares": {"O": 0.92, "Si": 0.0, "Hf": 0.06, "Rb": 0.02, "Ga": 0.0}, "lowest_empty_state_shares": {"O": 0.62, "Si": 0.15, "Hf": 0.06, "Rb": 0.15, "Ga": 0.03}, "threshold_shift_V": -0.954, "largest_force_left_eV_per_angstrom": 0.134, "dopants": {"Ga": {"effective_coordination_number": 3.83, "oxygen_bond_angstrom": 1.854, "share_of_its_oxygens_on_Si": 0.0, "share_of_its_oxygens_on_Hf": 0.86}, "Rb": {"effective_coordination_number": 5.61, "oxygen_bond_angstrom": 2.947, "share_of_its_oxygens_on_Si": 0.46, "share_of_its_oxygens_on_Hf": 0.5}}, "Si_O_Si_bridges": 47, "oxygens_on_one_Si": 2, "O_O_bonds": 0}, "structure_from_the_learned_potentials": {"cell_angstrom": [10.5, 10.5, 29.0], "elements": "O O O Si O O Si Si O O O O O O Si O O Si Si O O O Si O O Si Si Si Si O O O Si Si O O O O O O O O O Si O Si O O O O O O Si Si Si O Si O Si O Si O O Si O Si Si O O O O O O O Hf Hf O O O Hf O O O Hf O Hf Hf O O O O Hf O Hf O O Hf O Hf O Hf O O Hf O Hf O O O O O O Hf O O O O Hf Hf Hf O O O O O Hf O Hf O O O Hf Hf Hf O O Hf O Hf O O O O O O Rb Rb O Rb O Rb O O Rb O Ga Rb Ga", "tags": "01010100010011000111100111110000001010000111001100110011100000001111001121211112211112222111111121111222212212222111221122211112121121122122112111111111111111", "positions_angstrom": [[1.491, 1.993, 8.631], [2.303, 4.151, 10.045], [9.067, 2.102, 5.125], [4.616, 9.394, 11.532], [9.126, 8.83, 7.282], [2.897, 2.952, 12.299], [10.117, 4.784, 8.006], [3.852, 3.66, 6.294], [1.049, 8.034, 7.349], [4.731, 8.816, 10.014], [8.272, 7.332, 5.282], [5.706, 0.946, 7.852], [7.318, 2.152, 9.588], [0.283, 10.141, 8.764], [5.2, 6.271, 6.908], [8.322, 10.027, 5.087], [3.523, 3.583, 7.854], [0.718, 0.927, 9.677], [2.144, 4.242, 11.652], [2.654, 5.768, 12.05], [8.796, 8.799, 11.575], [2.605, 4.09, 5.381], [10.39, 8.672, 8.285], [1.49, 0.545, 10.966], [9.275, 6.182, 11.581], [8.462, 2.074, 10.764], [7.594, 9.875, 11.241], [9.744, 4.666, 11.17], [1.323, 4.971, 5.756], [8.034, 4.657, 5.478], [4.728, 7.453, 5.902], [4.507, 6.543, 8.356], [7.152, 0.854, 8.603], [3.943, 8.838, 6.198], [2.594, 7.401, 9.928], [4.949, 4.838, 6.204], [10.034, 4.719, 9.59], [9.481, 3.463, 7.302], [6.614, 1.457, 5.406], [8.233, 0.871, 7.384], [0.058, 4.29, 5.016], [7.361, 10.074, 9.622], [5.495, 2.604, 12.103], [3.833, 7.905, 9.01], [1.112, 4.947, 7.384], [1.286, 8.006, 5.737], [9.83, 1.758, 10.021], [3.888, 2.119, 9.969], [4.82, 10.1, 5.772], [6.773, 6.34, 7.169], [8.571, 3.561, 11.469], [10.071, 7.71, 9.551], [9.26, 3.594, 5.685], [5.319, 1.043, 6.261], [2.757, 2.894, 9.094], [3.538, 8.314, 12.243], [4.155, 2.004, 11.592], [9.29, 6.03, 7.367], [9.034, 8.709, 5.658], [0.013, 8.662, 5.008], [8.076, 6.075, 6.286], [2.578, 8.879, 5.348], [1.52, 6.485, 5.259], [8.101, 0.973, 5.761], [6.215, 9.368, 11.973], [2.412, 7.305, 11.544], [9.878, 7.652, 11.144], [0.86, 7.775, 11.879], [3.565, 8.89, 7.777], [4.25, 2.17, 5.865], [4.053, 0.356, 11.933], [8.093, 0.842, 11.79], [6.945, 5.425, 23.285], [0.193, 5.683, 18.17], [4.233, 5.662, 23.385], [4.484, 9.169, 19.629], [7.954, 5.369, 17.986], [3.214, 0.48, 19.232], [1.083, 4.232, 16.023], [4.349, 1.759, 23.424], [8.257, 0.31, 23.427], [5.197, 7.253, 19.518], [2.75, 5.432, 17.988], [9.676, 8.903, 19.716], [8.085, 2.172, 18.126], [7.014, 7.352, 22.599], [1.451, 3.618, 21.816], [5.311, 7.375, 23.818], [0.031, 3.542, 23.404], [8.696, 10.362, 18.686], [1.767, 7.152, 16.286], [1.227, 3.804, 17.986], [2.604, 6.634, 20.335], [1.74, 10.381, 17.81], [8.38, 1.348, 21.044], [2.992, 2.856, 17.458], [9.607, 9.132, 23.22], [0.199, 7.255, 20.165], [4.081, 5.48, 19.581], [0.379, 8.813, 17.954], [9.715, 1.632, 19.413], [8.073, 8.11, 23.992], [8.36, 6.235, 21.454], [9.223, 5.162, 22.979], [5.74, 2.009, 21.992], [3.902, 2.296, 18.999], [2.763, 2.168, 22.343], [4.943, 5.449, 21.57], [0.532, 10.426, 20.064], [2.379, 5.074, 22.822], [3.028, 0.051, 23.584], [8.532, 9.066, 21.51], [6.435, 3.93, 21.837], [5.197, 3.671, 19.787], [3.34, 9.474, 21.288], [2.487, 3.676, 19.966], [10.306, 6.822, 23.465], [4.222, 8.989, 23.054], [6.63, 7.1, 18.004], [6.831, 0.44, 18.291], [4.68, 3.709, 23.899], [5.541, 0.07, 23.545], [8.068, 3.349, 22.883], [7.596, 4.153, 20.214], [10.086, 3.608, 19.293], [9.231, 5.551, 19.623], [5.532, 1.907, 17.814], [9.434, 1.854, 22.762], [6.477, 6.943, 16.02], [0.255, 0.404, 23.372], [6.616, 3.832, 16.127], [6.769, 3.728, 18.228], [6.877, 0.169, 21.919], [1.578, 7.16, 18.414], [3.041, 8.662, 18.346], [2.926, 7.402, 23.28], [1.736, 0.272, 21.851], [8.319, 7.574, 18.972], [1.343, 6.88, 22.073], [5.848, 8.823, 21.651], [0.389, 1.961, 21.285], [0.085, 5.113, 21.412], [0.885, 8.848, 22.188], [5.913, 0.246, 19.997], [5.365, 5.384, 17.904], [9.117, 3.006, 15.307], [1.354, 10.376, 13.449], [5.97, 9.173, 17.852], [4.226, 2.338, 15.041], [0.547, 4.233, 12.023], [5.885, 4.538, 10.222], [0.632, 1.677, 17.935], [3.993, 5.28, 15.103], [9.553, 6.916, 15.916], [2.345, 0.034, 16.06], [5.595, 5.309, 15.923], [4.092, 8.498, 15.475], [2.438, 5.502, 15.996]]}, "structure_after_r2SCAN": {"cell_angstrom": [10.5, 10.5, 29.0], "elements": "O O O Si O O Si Si O O O O O O Si O O Si Si O O O Si O O Si Si Si Si O O O Si Si O O O O O O O O O Si O Si O O O O O O Si Si Si O Si O Si O Si O O Si O Si Si O O O O O O O Hf Hf O O O Hf O O O Hf O Hf Hf O O O O Hf O Hf O O Hf O Hf O Hf O O Hf O Hf O O O O O O Hf O O O O Hf Hf Hf O O O O O Hf O Hf O O O Hf Hf Hf O O Hf O Hf O O O O O O Rb Rb O Rb O Rb O O Rb O Ga Rb Ga", "tags": "01010100010011000111100111110000001010000111001100110011100000001111001121211112211112222111111121111222212212222111221122211112121121122122112111111111111111", "positions_angstrom": [[1.491, 1.993, 8.631], [2.282, 4.172, 10.008], [9.067, 2.102, 5.125], [4.627, 9.402, 11.504], [9.126, 8.83, 7.282], [2.972, 3.026, 12.25], [10.117, 4.784, 8.006], [3.852, 3.66, 6.294], [1.049, 8.034, 7.349], [4.762, 8.784, 9.997], [8.272, 7.332, 5.282], [5.706, 0.946, 7.852], [7.34, 2.158, 9.566], [0.295, 10.132, 8.786], [5.2, 6.271, 6.908], [8.322, 10.027, 5.087], [3.523, 3.583, 7.854], [0.732, 0.926, 9.699], [2.178, 4.288, 11.611], [2.694, 5.81, 11.995], [8.782, 8.781, 11.55], [2.605, 4.09, 5.381], [10.39, 8.672, 8.285], [1.518, 0.558, 10.988], [9.267, 6.173, 11.554], [8.462, 2.068, 10.761], [7.595, 9.868, 11.231], [9.754, 4.663, 11.166], [1.323, 4.971, 5.756], [8.034, 4.657, 5.478], [4.728, 7.453, 5.902], [4.507, 6.543, 8.356], [7.152, 0.854, 8.603], [3.943, 8.838, 6.198], [2.571, 7.429, 9.904], [4.949, 4.838, 6.204], [10.04, 4.712, 9.586], [9.481, 3.463, 7.302], [6.614, 1.457, 5.406], [8.233, 0.871, 7.384], [0.058, 4.29, 5.016], [7.355, 10.069, 9.608], [5.561, 2.674, 11.992], [3.829, 7.905, 9.007], [1.112, 4.947, 7.384], [1.286, 8.006, 5.737], [9.842, 1.752, 10.035], [3.895, 2.141, 9.942], [4.82, 10.1, 5.772], [6.773, 6.34, 7.169], [8.591, 3.558, 11.46], [10.061, 7.696, 9.534], [9.26, 3.594, 5.685], [5.319, 1.043, 6.261], [2.752, 2.901, 9.089], [3.503, 8.378, 12.188], [4.206, 2.049, 11.546], [9.29, 6.03, 7.367], [9.034, 8.709, 5.658], [0.013, 8.662, 5.008], [8.076, 6.075, 6.286], [2.578, 8.879, 5.348], [1.52, 6.485, 5.259], [8.101, 0.973, 5.761], [6.22, 9.354, 11.955], [2.401, 7.353, 11.525], [9.866, 7.648, 11.129], [0.84, 7.76, 11.87], [3.565, 8.89, 7.777], [4.25, 2.17, 5.865], [4.148, 0.403, 11.866], [8.071, 0.837, 11.771], [8.143, 7.076, 22.635], [1.39, 7.317, 17.519], [5.431, 7.313, 22.735], [5.669, 10.798, 19.007], [9.147, 7.011, 17.353], [4.377, 2.134, 18.689], [2.326, 5.824, 15.395], [5.548, 3.41, 22.775], [9.455, 1.961, 22.777], [6.407, 8.902, 18.846], [3.964, 7.092, 17.307], [10.849, 10.542, 19.058], [9.269, 3.811, 17.489], [8.213, 9.003, 21.949], [2.649, 5.269, 21.166], [6.51, 9.026, 23.168], [1.229, 5.193, 22.754], [9.873, 12.012, 18.032], [2.932, 8.762, 15.582], [2.439, 5.443, 17.386], [3.801, 8.296, 19.656], [2.913, 12.038, 17.25], [9.568, 3.002, 20.4], [4.172, 4.44, 16.902], [10.806, 10.784, 22.57], [1.395, 8.909, 19.499], [5.287, 7.142, 18.927], [1.564, 10.471, 17.288], [10.891, 3.284, 18.786], [9.272, 9.761, 23.342], [9.558, 7.886, 20.804], [10.422, 6.813, 22.329], [6.939, 3.66, 21.342], [5.118, 3.926, 18.428], [3.962, 3.82, 21.693], [6.142, 7.1, 20.92], [1.714, 12.075, 19.396], [3.577, 6.726, 22.172], [4.226, 1.702, 22.934], [9.731, 10.717, 20.86], [7.633, 5.582, 21.187], [6.406, 5.334, 19.152], [4.524, 11.08, 20.647], [3.689, 5.354, 19.321], [11.505, 8.473, 22.815], [5.421, 10.64, 22.404], [7.835, 8.75, 17.331], [8.007, 2.078, 17.638], [5.879, 5.36, 23.249], [6.739, 1.721, 22.895], [9.266, 5.0, 22.233], [8.803, 5.794, 19.565], [11.281, 5.254, 18.655], [10.422, 7.2, 18.992], [6.709, 3.55, 17.185], [10.633, 3.505, 22.112], [7.699, 8.56, 15.346], [1.454, 2.055, 22.722], [7.893, 5.458, 15.465], [7.961, 5.374, 17.584], [8.075, 1.82, 21.269], [2.749, 8.811, 17.73], [4.226, 10.324, 17.702], [4.125, 9.053, 22.63], [2.935, 1.924, 21.201], [9.507, 9.217, 18.323], [2.541, 8.531, 21.423], [7.046, 10.474, 21.002], [1.586, 3.61, 20.631], [1.286, 6.764, 20.755], [2.083, 10.5, 21.538], [7.09, 1.886, 19.342], [6.567, 7.022, 17.226], [10.531, 4.104, 14.989], [1.839, 10.777, 13.722], [7.17, 10.818, 17.165], [5.147, 3.833, 14.528], [0.58, 4.267, 12.017], [6.008, 4.797, 10.409], [1.78, 3.33, 17.278], [5.22, 6.85, 14.438], [10.634, 7.833, 15.122], [3.444, 1.638, 15.466], [6.833, 6.911, 15.257], [5.366, 10.265, 14.912], [3.673, 7.118, 15.353]]}, "run_times": ["melt and quench of 2 cells with the learned potential PET-MAD, 64 runs (158 atoms): 2,617 to 5,335 s each on 4 vCPUs (AMD EPYC, Intel Xeon).", "r²SCAN relaxation, 125 runs (158 atoms): 124 to 1,173 s each on 16 vCPUs (AMD EPYC, Intel Xeon).", "HSE06 single point, 4 runs (158 atoms): 615 to 832 s each on 16 vCPUs (Intel Xeon)."]}